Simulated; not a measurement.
{"formula": "VW3Cr4", "space_group": "P4/mmm", "property": "electric field gradients and quadrupole couplings", "method": {"name": "r²SCAN", "program": "dft", "known_error": "In our tests on 74 crystals, none a known magnet or with a U, 83 quadrupole couplings lay typically 10% from the measured ones, but small ones can be far off, and in four salts with nearly degenerate d orbitals Fe's Mössbauer splittings were mostly 1.6 to 3 times too large."}, "notes": ["The gradients are for atoms at rest. Vzz is the tensor's principal value of largest size. A coupling is the size of eQVzz/h, for the isotope's tabulated quadrupole moment Q (Stone, IAEA, INDC(NDS)-0833, 2021). A site's number counts its element's sites in the structure's order.", "Spin–orbit coupling is left out, which can move the gradients at and beside W. In our tests it moved some heavy elements' by next to nothing, and Bi's in Bi₂Se₃ by over half.", "We haven't compared a gradient at W1 and W2 with measurement, so the known error doesn't cover it.", "The gradients are those of the magnetic state, whose order, uneven filling of the orbitals or slight distortion can give a site a gradient or an asymmetry that the structure's symmetry forbids. Where it makes a site's atoms differ, the largest is given. An NQR line leaves out the hyperfine field of that order, which would split it.", "The remaining notes are on the crystal's structure and ground state.", "r²SCAN puts the magnetic metals Cr, Fe and Co too low in energy beside many of their compounds, so one that has been made can seem unstable, most of all where that element is among its competing phases.", "r²SCAN can give a metal moments that are too large, or that the real one lacks, and can choose the wrong order."], "values": {"sites": {"V": {"Vzz_1e21_V_per_m2": -0.76, "asymmetry": 0.0, "Vzz_axis": "along c", "isotope": "51V", "quadrupole_coupling_size_MHz": 0.962, "highest_NQR_line_MHz": 0.206}, "W1": {"Vzz_1e21_V_per_m2": 2.24, "asymmetry": 0.0}, "W2": {"Vzz_1e21_V_per_m2": 0.56, "asymmetry": 0.0}, "Cr1": {"Vzz_1e21_V_per_m2": null}, "Cr2": {"Vzz_1e21_V_per_m2": -0.01}}}, "structure": {"cell": {"a": 2.998, "c": 11.954}, "sites": [["V", "1a", 0, 0, 0], ["W", "1b", 0, 0, 0.5], ["W", "2g", 0, 0, 0.2473], ["Cr", "2h", 0.5, 0.5, 0.1217], ["Cr", "2h", 0.5, 0.5, 0.374]], "relaxed_in": "r²SCAN", "starting_structure": "a calculated one from the Alexandria database"}, "ground_state": {"method": "r²SCAN", "program": "dft", "energy_above_hull_meV_per_atom": 143, "magnetic_order": "ferrimagnetic"}, "notes_on_the_results": {"notes": ["In 10²¹ V/m², Vzz comes out as −0.07 (asymmetry 0.00) at Cr1. That isn't given as a value, since it changes much with the k-points.", "By Löwdin's projections, V's d orbitals hold 3.88 electrons, and dxy + dx²−y² − (dxz + dyz)/2 − dz² is −0.02, with z along the axis of Vzz. These counts move charge from anions to cations, so they compare only between sites with like neighbours, and to about 0.03 electron. A positive imbalance makes Vzz more positive, but uneven p orbitals, which aren't counted, often outweigh it.", "At W1, W2 and Cr2, a coarser mesh of k-points may change the gradient by up to a quarter, or by 0.04 × 10²¹ V/m² where it is small.", "At Cr2 the asymmetry comes out as 0.00, and 53Cr's coupling and highest NQR line as 0.029 and 0.014 MHz. Only Vzz is given as a value, and it shows only that the gradient is near zero, since in a metal so small a one may be mostly the k-mesh's noise."]}, "run_times": {"this_property": ["r²SCAN single point with electric field gradients, 2 runs (8 atoms, spin-polarised): 47 s (1,734 k-points) and 87 s (3,610 k-points) on 16 vCPUs (AMD EPYC).", "r²SCAN single point (8 atoms, 864 k-points, spin-polarised): 1.9 min on 4 vCPUs (AMD EPYC).", "Together these used 43 vCPU-minutes."]}}